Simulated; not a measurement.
{"formula": "ZnCoTe3O8", "space_group": "C2", "property": "electric field gradients and quadrupole couplings", "method": {"name": "r²SCAN+U (U = 2.3 eV on Co)", "program": "dft", "known_error": "In our tests on 74 crystals, none a known magnet or with a U, 83 quadrupole couplings lay typically 10% from the measured ones, but small ones can be far off, and in four salts with nearly degenerate d orbitals Fe's Mössbauer splittings were mostly 1.6 to 3 times too large."}, "notes": ["The gradients are for atoms at rest. Vzz is the tensor's principal value of largest size. A coupling is the size of eQVzz/h, for the isotope's tabulated quadrupole moment Q (Stone, IAEA, INDC(NDS)-0833, 2021). A site's number counts its element's sites in the structure's order.", "Spin–orbit coupling is left out, which can move the gradients at and beside Te. In our tests it moved some heavy elements' by next to nothing, and Bi's in Bi₂Se₃ by over half.", "The gradients are those of the magnetic state, whose order, uneven filling of the orbitals or slight distortion can give a site a gradient or an asymmetry that the structure's symmetry forbids. Where it makes a site's atoms differ, the largest is given. An NQR line leaves out the hyperfine field of that order, which would split it.", "The remaining notes are on the crystal's structure and ground state.", "In our tests on oxides, the gap in r²SCAN with a U missed measured ones by 0.5 eV on average, and was about as often too wide as too narrow.", "r²SCAN+U can choose the wrong magnetic order, or give one to a crystal that really has none."], "caution": "Some of these results are doubtful; see the notes after them.", "values": {"sites": {"Zn": {"Vzz_1e21_V_per_m2": 2.1, "asymmetry": 0.83, "isotope": "67Zn", "quadrupole_coupling_size_MHz": 6.19, "highest_NQR_line_MHz": 1.68}, "Co": {"Vzz_1e21_V_per_m2": -6.98, "asymmetry": 0.62, "Vzz_axis": "at 37° to its shortest bond (to O)", "isotope": "59Co", "quadrupole_coupling_size_MHz": 70.9, "highest_NQR_line_MHz": 14.6}, "Te1": {"Vzz_1e21_V_per_m2": -52.7, "asymmetry": 0.67}, "Te2": {"Vzz_1e21_V_per_m2": -53.2, "asymmetry": 0.68}, "Te3": {"Vzz_1e21_V_per_m2": -50.9, "asymmetry": 0.28}, "Te4": {"Vzz_1e21_V_per_m2": -49.8, "asymmetry": 0.25}, "O1": {"Vzz_1e21_V_per_m2": 11.6, "asymmetry": 0.05, "isotope": "17O", "quadrupole_coupling_size_MHz": 7.16, "highest_NQR_line_MHz": 2.15}, "O2": {"Vzz_1e21_V_per_m2": 11.8, "asymmetry": 0.03, "isotope": "17O", "quadrupole_coupling_size_MHz": 7.3, "highest_NQR_line_MHz": 2.19}, "O3": {"Vzz_1e21_V_per_m2": 9.1, "asymmetry": 0.86, "isotope": "17O", "quadrupole_coupling_size_MHz": 5.63, "highest_NQR_line_MHz": 1.52}, "O4": {"Vzz_1e21_V_per_m2": 9.49, "asymmetry": 0.83, "isotope": "17O", "quadrupole_coupling_size_MHz": 5.87, "highest_NQR_line_MHz": 1.6}, "O5": {"Vzz_1e21_V_per_m2": 10.2, "asymmetry": 0.57, "isotope": "17O", "quadrupole_coupling_size_MHz": 6.32, "highest_NQR_line_MHz": 1.79}, "O6": {"Vzz_1e21_V_per_m2": 10.2, "asymmetry": 0.67, "isotope": "17O", "quadrupole_coupling_size_MHz": 6.31, "highest_NQR_line_MHz": 1.76}, "O7": {"Vzz_1e21_V_per_m2": 9.75, "asymmetry": 0.62, "isotope": "17O", "quadrupole_coupling_size_MHz": 6.04, "highest_NQR_line_MHz": 1.7}, "O8": {"Vzz_1e21_V_per_m2": 9.46, "asymmetry": 0.52, "isotope": "17O", "quadrupole_coupling_size_MHz": 5.86, "highest_NQR_line_MHz": 1.68}}}, "structure": {"cell": {"a": 12.734, "b": 5.203, "c": 11.71, "beta": 99.25}, "sites": [["Zn", "4c", 0.2284, 0, 0.0956], ["Co", "4c", 0.2284, 0.5843, 0.5997], ["Te", "2a", 0, 0.651, 0], ["Te", "2b", 0, 0.9392, 0.5], ["Te", "4c", 0.1358, 0.5923, 0.306], ["Te", "4c", 0.1369, 0.9879, 0.8026], ["O", "4c", 0.0798, 0.7145, 0.6059], ["O", "4c", 0.0807, 0.8765, 0.1046], ["O", "4c", 0.113, 0.6774, 0.8888], ["O", "4c", 0.1142, 0.905, 0.3911], ["O", "4c", 0.1945, 0.4114, 0.4405], ["O", "4c", 0.2006, 0.1641, 0.9374], ["O", "4c", 0.2364, 0.2711, 0.7146], ["O", "4c", 0.2383, 0.2971, 0.2206]], "relaxed_in": "r²SCAN+U (U = 2.3 eV on Co)", "starting_structure": "a calculated one from the Materials Project"}, "ground_state": {"method": "r²SCAN+U", "program": "dft", "energy_above_hull_meV_per_atom": 0, "magnetic_order": "antiferromagnetic"}, "notes_on_the_results": {"notes": ["By Löwdin's projections, Co's d orbitals hold 7.22 electrons, and dxy + dx²−y² − (dxz + dyz)/2 − dz² is −0.25, with z along the axis of Vzz. These counts move charge from anions to cations, so they compare only between sites with like neighbours, and to about 0.03 electron. A positive imbalance makes Vzz more positive, but uneven p orbitals, which aren't counted, often outweigh it.", "Where the asymmetry is near 1, Vzz's sign and axis say little.", "The remaining notes are on the crystal's structure and ground state.", "The electrons with a U may settle in several states, and this is the lowest that a search found in this cell."]}, "run_times": {"this_property": ["r²SCAN+U single point with electric field gradients (52 atoms, 49 k-points, spin-polarised): 2.1 min on 16 vCPUs (AMD EPYC).", "r²SCAN+U single point (52 atoms, 49 k-points, spin-polarised): 2.2 min on 16 vCPUs (AMD EPYC).", "Together these used 69 vCPU-minutes."]}}